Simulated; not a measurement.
{"material": "amorphous SiO₂/largely crystalline HfO₂ with an oxide layer of 50% Hg and 50% Lu", "family": "dipole layers between amorphous silica and largely crystalline hafnia", "design": {"dopant": "Lu", "codopant": "Hg", "share": 50}, "added_cations_1e14_per_cm2": {"Hg": 3.63, "Lu": 3.63}, "method": "Learned potentials made this structure. NEP89 quenched the two films, and PET-MAD relaxed them, and then, with every mass set to 25 u, melted the middle of the stack at 5000 K, held it at 3200 K for 4.5 ps, cooled it to 1400 K in 9 ps and then to 100 K, and relaxed it. r²SCAN at 500 eV (PAW, Γ point, dipole correction) then relaxed it for up to 12 steps, towards 0.12 eV/Å. Atoms tagged 0 stayed where the potentials put them, and those tagged 2 moved as one body. The undoped stacks' and crystalline oxides' values were calculated beforehand in the DFT code, with the same PAW files. A threshold shift is the vacuum step of a blank, which is the same stack with a layer of HfO₂, less this stack's.", "check_against_measurements": "This method missed its check: for six elements, differences between mean shifts were 0.32 V off, where 0.25 was allowed and predicting no change gives 0.44. That supports a large change's direction, and not its size. The other quantities are unchecked. No measured shift was compared for Hg. No measured shift was compared for Lu.", "limits": "There is no silicon channel, gate metal or fixed charge, and the layer was put at the interface by hand. The potentials have no explicit long-range electrostatics. PET-MAD's energies favour large dipoles more than r²SCAN's do, so it probably exaggerates differences between layers. The slab's free faces can set its gap. The melt's height is fixed by an assumed volume for each oxide, which the added thickness mostly repeats.", "note": "This is one small glass. Its step scatters from glass to glass by 0.6 to 1.2 V, depending on the layer, so only the mean of many is a prediction. A state's shares are as the DFT code divides it among the atoms, and another division would give other shares.", "zero_of_the_shifts": "The blank only adds HfO₂ to HfO₂, which should shift nothing, yet its vacuum step lies 0.26 ± 0.05 V from that of the stack with no layer, for an unknown cause. So the zero of these shifts is unsure by about that much, and those from the blank were mostly more negative than the measured ones.", "r2SCAN": {"vacuum_step_hafnia_less_silica_eV": -0.209, "slab_gap_eV": 1.879, "highest_filled_state_shares": {"O": 0.94, "Si": 0.0, "Hf": 0.04, "Hg": 0.0, "Lu": 0.02}, "lowest_empty_state_shares": {"O": 0.51, "Si": 0.03, "Hf": 0.03, "Hg": 0.43, "Lu": 0.01}, "threshold_shift_V": -1.794, "largest_force_left_eV_per_angstrom": 0.709, "dopants": {"Hg": {"effective_coordination_number": 3.07, "oxygen_bond_angstrom": 2.148, "share_of_its_oxygens_on_Si": 0.6, "share_of_its_oxygens_on_Hf": 0.6}, "Lu": {"effective_coordination_number": 5.63, "oxygen_bond_angstrom": 2.217, "share_of_its_oxygens_on_Si": 0.3, "share_of_its_oxygens_on_Hf": 0.9}}, "Si_O_Si_bridges": 40, "oxygens_on_one_Si": 16, "O_O_bonds": 0}, "structure_from_the_learned_potentials": {"cell_angstrom": [10.5, 10.5, 30.0], "elements": "O O Si O Si Si Si O O O O Si O O O O O O O Si O Si O Si O Si Si O O Si O Si O O O O O Si O O Si O Si Si O O Si O O O O Si Si O O O Si O Si O O O O O O O O Si O Si Si O Hf O O Hf O Hf O O Hf O Hf O O O O O Hf Hf O O Hf O O O O Hf O O Hf O O O O O O O Hf Hf O O O O Hf O Hf O Hf Hf O O Hf Hf Hf O O Hf O O Hf O Hf O O O O Hf O Hf O O O O O Hg O O O O Lu Hg O Lu Lu O Lu O O Hg Hg O", "tags": "011100011011011010010101011011011011110001000101111110110001100010011101221111111222212112211211212112111122122121222221122211212222211122112121111111111111111111", "positions_angstrom": [[1.367, 3.552, 9.345], [9.899, 2.87, 11.059], [6.778, 5.049, 9.915], [7.48, 4.032, 10.982], [2.68, 0.043, 7.55], [1.785, 3.06, 7.849], [7.221, 2.867, 6.234], [0.95, 0.404, 11.562], [0.427, 8.395, 12.047], [1.906, 1.447, 7.782], [6.197, 10.022, 11.572], [4.594, 9.803, 11.855], [5.672, 4.278, 8.937], [9.715, 7.646, 16.421], [3.97, 8.518, 11.03], [3.459, 10.0, 8.896], [2.512, 4.683, 13.945], [0.466, 3.497, 6.924], [2.461, 7.602, 8.876], [1.691, 1.817, 17.378], [6.526, 1.433, 5.833], [0.386, 7.429, 17.538], [8.234, 2.994, 7.586], [7.522, 10.426, 10.72], [9.153, 5.465, 6.856], [1.401, 0.393, 14.68], [6.47, 2.062, 13.705], [6.089, 9.77, 7.067], [7.31, 8.483, 15.759], [2.315, 1.12, 12.051], [8.081, 5.749, 9.174], [0.044, 9.646, 11.121], [2.121, 2.666, 11.592], [5.876, 3.805, 6.447], [3.662, 0.544, 11.396], [8.978, 10.292, 16.237], [2.462, 1.048, 13.65], [0.89, 3.522, 10.919], [10.291, 7.312, 8.169], [7.688, 7.738, 7.644], [4.943, 3.433, 7.757], [6.834, 0.542, 14.328], [8.811, 6.591, 7.977], [9.366, 3.856, 6.704], [3.839, 0.305, 6.402], [0.876, 4.855, 11.876], [5.399, 0.698, 6.799], [1.326, 9.282, 14.427], [9.354, 8.613, 14.1], [6.726, 2.931, 15.048], [1.626, 3.29, 16.783], [0.38, 8.222, 13.643], [8.312, 2.719, 11.368], [5.242, 8.067, 8.857], [7.646, 1.517, 10.538], [10.383, 4.35, 14.427], [3.756, 8.474, 9.428], [8.5, 3.417, 5.314], [6.584, 8.789, 8.234], [1.299, 8.692, 17.746], [0.829, 6.706, 13.881], [1.533, 9.385, 7.253], [3.312, 3.668, 7.547], [7.314, 9.8, 9.283], [5.21, 2.292, 12.819], [0.505, 9.265, 9.646], [5.182, 1.82, 7.989], [8.873, 8.764, 15.647], [8.002, 2.336, 12.971], [0.964, 5.112, 13.534], [1.046, 8.33, 8.432], [8.953, 9.934, 11.317], [8.428, 9.546, 23.151], [4.93, 0.481, 24.679], [4.976, 9.25, 21.075], [1.436, 10.243, 19.208], [3.298, 6.524, 18.969], [4.934, 5.372, 19.385], [6.76, 9.447, 18.937], [10.048, 6.902, 18.865], [10.239, 2.74, 20.472], [10.176, 5.414, 22.87], [1.424, 4.294, 23.155], [3.178, 0.158, 22.867], [3.176, 5.405, 22.86], [0.357, 1.379, 18.238], [10.178, 0.163, 22.859], [6.527, 6.595, 18.888], [1.581, 5.36, 19.326], [6.678, 6.881, 24.252], [1.426, 0.48, 24.68], [1.406, 6.793, 20.677], [5.628, 9.353, 14.984], [1.424, 2.922, 24.63], [3.18, 4.041, 19.161], [10.002, 9.588, 19.266], [4.923, 2.923, 24.633], [8.738, 1.416, 15.045], [3.176, 2.879, 22.673], [6.621, 1.524, 17.863], [6.697, 2.635, 20.591], [8.425, 5.733, 24.686], [10.478, 1.089, 14.305], [1.4, 4.041, 21.006], [1.413, 9.274, 21.018], [8.882, 2.562, 16.576], [10.177, 8.136, 22.673], [6.677, 8.134, 22.669], [6.656, 8.1, 20.502], [10.178, 6.884, 24.258], [4.927, 5.732, 24.675], [1.416, 1.492, 20.611], [10.178, 2.887, 22.672], [4.98, 1.571, 20.253], [3.178, 6.878, 24.248], [3.177, 8.131, 22.664], [10.179, 1.63, 24.253], [6.679, 0.162, 22.862], [6.678, 1.628, 24.257], [3.188, 2.571, 20.492], [8.466, 4.0, 21.044], [8.428, 0.48, 24.679], [1.427, 9.545, 23.151], [3.178, 1.628, 24.258], [9.999, 8.089, 20.621], [4.962, 6.746, 20.86], [8.427, 8.175, 24.625], [3.27, 7.933, 20.562], [4.926, 8.173, 24.622], [8.429, 2.922, 24.627], [4.927, 4.29, 23.154], [6.678, 5.409, 22.863], [8.428, 4.297, 23.157], [3.282, 9.39, 19.2], [5.103, 4.496, 17.062], [8.366, 6.87, 20.809], [1.43, 8.174, 24.624], [4.929, 9.544, 23.151], [4.98, 4.022, 21.029], [6.847, 3.303, 17.075], [1.429, 5.732, 24.681], [10.284, 4.146, 18.961], [6.672, 2.883, 22.676], [6.668, 3.946, 19.067], [5.946, 6.137, 10.778], [6.708, 6.281, 16.135], [1.112, 5.986, 17.22], [8.347, 9.318, 21.124], [8.471, 1.66, 20.1], [8.146, 4.993, 17.038], [8.37, 5.43, 19.323], [3.549, 4.545, 15.747], [2.888, 1.406, 18.441], [8.4, 0.23, 18.514], [10.263, 4.336, 16.552], [5.392, 7.179, 14.639], [4.945, 0.06, 18.549], [4.45, 9.474, 13.397], [1.851, 0.722, 16.171], [5.611, 6.526, 12.73], [4.113, 4.142, 12.358], [4.766, 9.987, 16.483]]}, "structure_after_r2SCAN": {"cell_angstrom": [10.5, 10.5, 30.0], "elements": "O O Si O Si Si Si O O O O Si O O O O O O O Si O Si O Si O Si Si O O Si O Si O O O O O Si O O Si O Si Si O O Si O O O O Si Si O O O Si O Si O O O O O O O O Si O Si Si O Hf O O Hf O Hf O O Hf O Hf O O O O O Hf Hf O O Hf O O O O Hf O O Hf O O O O O O O Hf Hf O O O O Hf O Hf O Hf Hf O O Hf Hf Hf O O Hf O O Hf O Hf O O O O Hf O Hf O O O O O Hg O O O O Lu Hg O Lu Lu O Lu O O Hg Hg O", "tags": "011100011011011010010101011011011011110001000101111110110001100010011101221111111222212112211211212112111122122121222221122211212222211122112121111111111111111111", "positions_angstrom": [[1.367, 3.552, 9.345], [9.992, 2.874, 11.154], [6.818, 4.973, 9.941], [7.547, 3.906, 10.949], [2.68, 0.043, 7.55], [1.785, 3.06, 7.849], [7.221, 2.867, 6.234], [0.991, 0.213, 11.689], [0.549, 8.173, 12.009], [1.906, 1.447, 7.782], [6.299, 9.853, 11.595], [4.697, 9.69, 11.888], [5.672, 4.278, 8.937], [9.951, 7.095, 16.53], [3.998, 8.457, 11.032], [3.459, 10.0, 8.896], [2.891, 4.668, 14.017], [0.466, 3.497, 6.924], [2.461, 7.602, 8.876], [2.16, 1.381, 17.286], [6.526, 1.433, 5.833], [0.786, 6.973, 17.495], [8.234, 2.994, 7.586], [7.613, 10.294, 10.761], [9.153, 5.465, 6.856], [1.868, 0.149, 14.632], [6.749, 1.846, 13.849], [6.089, 9.77, 7.067], [7.632, 7.965, 15.531], [2.383, 0.98, 11.967], [8.081, 5.749, 9.174], [0.099, 9.468, 11.171], [2.183, 2.474, 11.439], [5.876, 3.805, 6.447], [3.766, 0.421, 11.379], [9.209, 9.728, 16.496], [2.654, 1.074, 13.558], [0.997, 3.456, 10.935], [10.291, 7.312, 8.169], [7.688, 7.738, 7.644], [4.943, 3.433, 7.757], [7.157, 0.292, 14.365], [8.811, 6.591, 7.977], [9.366, 3.856, 6.704], [3.839, 0.305, 6.402], [1.16, 4.743, 11.916], [5.399, 0.698, 6.799], [1.869, 9.094, 14.168], [9.848, 8.469, 14.277], [6.535, 2.726, 15.166], [1.972, 2.869, 16.727], [0.779, 8.049, 13.597], [8.415, 2.654, 11.466], [5.242, 8.067, 8.857], [7.843, 1.375, 10.68], [10.788, 4.159, 14.454], [3.756, 8.474, 9.428], [8.5, 3.417, 5.314], [6.584, 8.789, 8.234], [1.644, 8.279, 17.597], [1.192, 6.548, 13.894], [1.533, 9.385, 7.253], [3.312, 3.668, 7.547], [7.314, 9.8, 9.283], [5.542, 1.95, 12.807], [0.505, 9.265, 9.646], [5.182, 1.82, 7.989], [9.19, 8.26, 15.749], [8.179, 2.296, 13.086], [1.325, 4.963, 13.558], [1.046, 8.33, 8.432], [8.998, 9.675, 11.363], [8.77, 9.179, 23.204], [5.272, 0.114, 24.732], [5.305, 8.878, 21.101], [1.788, 9.83, 19.15], [3.561, 6.122, 19.065], [5.243, 4.961, 19.474], [7.034, 8.968, 18.971], [10.628, 6.399, 18.914], [10.542, 2.377, 20.596], [10.517, 5.047, 22.923], [1.765, 3.928, 23.208], [3.52, -0.209, 22.92], [3.518, 5.038, 22.914], [0.796, 0.809, 17.968], [10.52, -0.204, 22.912], [6.865, 6.202, 18.924], [1.858, 4.99, 19.491], [7.02, 6.514, 24.305], [1.768, 0.113, 24.733], [1.74, 6.406, 20.855], [5.862, 8.966, 14.951], [1.765, 2.555, 24.683], [3.49, 3.643, 19.211], [10.403, 9.091, 19.251], [5.265, 2.556, 24.687], [9.062, 0.714, 15.209], [3.517, 2.512, 22.726], [7.003, 1.134, 17.897], [7.016, 2.25, 20.666], [8.767, 5.367, 24.739], [10.846, 0.704, 14.542], [1.732, 3.661, 21.078], [1.773, 8.923, 21.028], [9.051, 2.177, 16.398], [10.518, 7.77, 22.726], [7.019, 7.768, 22.722], [6.996, 7.691, 20.56], [10.519, 6.517, 24.311], [5.269, 5.365, 24.728], [1.701, 1.136, 20.508], [10.52, 2.52, 22.725], [5.313, 1.191, 20.293], [3.52, 6.512, 24.301], [3.519, 7.764, 22.718], [10.52, 1.263, 24.306], [7.021, -0.205, 22.915], [7.02, 1.261, 24.31], [3.509, 2.177, 20.536], [8.789, 3.642, 21.089], [8.77, 0.113, 24.732], [1.769, 9.178, 23.204], [3.519, 1.261, 24.311], [10.397, 7.689, 20.675], [5.311, 6.369, 20.888], [8.768, 7.808, 24.678], [3.612, 7.572, 20.628], [5.268, 7.806, 24.676], [8.771, 2.555, 24.68], [5.268, 3.923, 23.208], [7.02, 5.043, 22.916], [8.769, 3.93, 23.21], [3.605, 8.966, 19.181], [5.458, 4.375, 17.22], [8.75, 6.503, 20.767], [1.771, 7.807, 24.677], [5.27, 9.177, 23.204], [5.306, 3.628, 21.083], [7.135, 2.946, 17.108], [1.771, 5.366, 24.734], [10.63, 3.693, 19.0], [7.014, 2.516, 22.729], [6.972, 3.549, 19.13], [6.009, 5.993, 10.891], [6.745, 6.213, 16.703], [1.499, 5.524, 17.114], [8.698, 8.977, 21.109], [8.818, 1.292, 20.187], [8.474, 4.548, 17.118], [8.731, 4.989, 19.332], [3.561, 4.63, 16.348], [3.302, 1.022, 18.424], [8.683, -0.297, 18.767], [10.527, 3.84, 16.53], [5.413, 6.922, 14.708], [5.283, -0.335, 18.589], [4.627, 9.388, 13.444], [2.548, 0.374, 16.047], [5.729, 6.382, 12.822], [4.168, 3.312, 13.278], [5.161, 9.553, 16.521]]}, "run_times": ["melt and quench of 2 cells with the learned potential PET-MAD, 64 runs (162 atoms): 2,402 to 5,779 s each on 4 vCPUs (AMD EPYC, Intel Xeon).", "r²SCAN relaxation, 122 runs (162 atoms): 155 to 1,559 s each on 16 vCPUs (AMD EPYC, Intel Xeon).", "HSE06 single point, 3 runs (162 atoms): 502 to 911 s each on 16 vCPUs (AMD EPYC, Intel Xeon)."]}